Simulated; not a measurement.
{"formula": "Pb2WO5", "space_group": "C2/m", "property": "spin–orbit splittings at the band edges", "method": {"name": "r²SCAN with spin–orbit coupling", "program": "dft", "known_error": "In our tests on 11 semiconductors with no atom heavier than tellurium, r²SCAN's split-off energies were typically 5% under the measured ones (in Carrier and Wei, arXiv:cond-mat/0403409), while its gaps are usually too narrow, and its spin splittings have had only one test against measurement (Sakano et al., arXiv:1205.3005)."}, "notes": ["The bands, and so the gap, were made self-consistent with spin–orbit coupling, with no atom moved.", "The crystal has an inversion, which with time reversal keeps every level twofold, so no band's spins are split.", "Coordinates of k are in the reciprocal axes of the conventional cell.", "The remaining notes are on the crystal's structure and ground state.", "In a wide-gap oxide of Ti, V, Nb, Ta, Mo or W, the gap in r²SCAN is typically 0 to 15% below the measured edge of absorption, by our tests.", "With spin–orbit coupling a gap in r²SCAN is usually too narrow, so it needn't be nearer the real one than the gap without."], "structure": {"cell": {"a": 14.28, "b": 5.835, "c": 7.381, "beta": 113.32}, "sites": [["Pb", "4i", 0.0111, 0, 0.253], ["Pb", "4i", 0.3649, 0, 0.8864], ["W", "4i", 0.3315, 0, 0.3396], ["O", "4g", 0, 0.2471, 0], ["O", "4i", 0.2008, 0, 0.304], ["O", "4i", 0.411, 0, 0.599], ["O", "8j", 0.1446, 0.2568, 0.7801]], "relaxed_in": "r²SCAN", "starting_structure": "a calculated one from the Materials Project"}, "values": {"r²SCAN_gap_without_the_coupling_eV": 3.36, "r²SCAN_gap_with_the_coupling_eV": 3.24, "valence_top_at": "near k = (0, 0.47, 0)", "conduction_bottom_at": "near k = (0.75, 0, −0.42)", "valence_spin_splitting_meV": 0, "valence_spin_splitting_coefficient_α_eV_Å": 0, "conduction_spin_splitting_meV": 0, "conduction_spin_splitting_coefficient_α_eV_Å": 0}, "measured": ["Measured: band gap 3.9 eV (powder, UV/Vis reflectance absorption edge).", "Measured: optical gap 3.9 eV (at an unstated temperature, by ultraviolet and visible reflectance, on a powder)."], "ground_state": {"method": "r²SCAN", "program": "dft", "energy_above_hull_meV_per_atom": 5, "magnetic_order": "none"}, "notes_on_the_results": {"notes": ["Without the coupling, neither edge is a threefold level that lies clear of the other bands, so no split-off energy is given."]}, "run_times": {"this_property": ["r²SCAN+SOC single point with band energies (16 atoms, 36 k-points, with a search for the band edges over many further k-points): 15 s on 16 vCPUs (AMD EPYC)."]}}